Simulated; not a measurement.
{"formula": "Cs2LiRuBr6", "space_group": "P-3m1", "property": "altermagnetism and spin splitting", "method": {"name": "r²SCAN+rVV10", "program": "dft", "known_error": "Its classing of a given order agreed with a second analysis for all 137 antiferromagnets in our tests, so it is as sure as the calculated order and structure."}, "notes": ["These values belong to the calculated collinear order, which may well not be the real one, and another order would have others.", "The remaining notes are on the crystal's structure and ground state.", "Without a U, the gap in r²SCAN+rVV10 of a compound with moments on an open d shell can be several times too narrow.", "r²SCAN+rVV10 can choose the wrong magnetic order, or give one to a crystal that really has none."], "caution": "The crystal's structure or ground state is in some doubt; see the notes after the results.", "structure": {"cell": {"a": 7.448, "c": 6.297}, "sites": [["Cs", "2d", "1/3", "2/3", 0.25], ["Li", "1a", 0, 0, 0], ["Ru", "1b", 0, 0, 0.5], ["Br", "6i", 0.1602, 0.8398, 0.7317]], "relaxed_in": "r²SCAN+rVV10", "starting_structure": "a calculated one, made by putting other elements into a structure from the Materials Project or the Crystallography Open Database and relaxing it with the learned potential PET-OMat"}, "values": {"is_altermagnet": false, "largest_spin_moment_within_a_sphere_μB": 0.78}, "ground_state": {"method": "r²SCAN+rVV10", "program": "dft", "energy_above_hull_meV_per_atom": 0, "magnetic_order": "antiferromagnetic", "kind_of_order_is_decided_in_this_method": false}, "notes_on_the_results": {"notes": ["In the calculated order, spins are opposed in all of the Ru–Ru pairs at 6.30 Å and in 2/3 at 7.45 Å. The real crystal's pattern can be another.", "It isn't an altermagnet, since a translation takes one spin's atoms to the other's, which makes the two spins' bands the same at every k-point. None of the orders that were searched is one.", "The remaining notes are on the crystal's structure and ground state.", "The magnetic order is undecided, since the lowest states are too close to rank with confidence.", "In its magnetic order, a distortion shifts atoms by up to 0.02 Å, which is averaged out in the structure that is given.", "The ground state leaves out spin–orbit coupling, which is strong on Ru, and can change or remove the moments, and with them the order and any gap."]}}